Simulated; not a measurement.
{"formula": "NaInBr2", "space_group": "Fd-3m", "property": "electric field gradients and quadrupole couplings", "method": {"name": "r²SCAN+rVV10", "program": "dft", "known_error": "In our tests on 74 crystals, 83 quadrupole couplings of various elements lay typically 10% from the measured ones, and within 25% four times in five, though small ones can be far off."}, "notes": ["The gradients are for atoms at rest. Vzz is the tensor's principal value of largest size. A coupling is the size of eQVzz/h, for the isotope's tabulated quadrupole moment Q (Stone, IAEA, INDC(NDS)-0833, 2021).", "Spin–orbit coupling is left out, which can move the gradients at and beside In. In our tests it moved some heavy elements' by next to nothing, and Bi's in Bi₂Se₃ by over half.", "The remaining notes are on the crystal's structure and ground state.", "The gap of a halide in r²SCAN+rVV10 is typically 25 to 35% too narrow, by our tests."], "caution": "The crystal's structure or ground state is in some doubt; see the notes after the results.", "structure": {"origin_choice": 2, "cell": {"a": 12.5}, "sites": [["Na", "16c", 0, 0, 0], ["In", "16d", 0.5, 0.5, 0.5], ["Br", "32e", 0.2388, 0.2388, 0.2388]], "relaxed_in": "r²SCAN+rVV10", "starting_structure": "a calculated one, made by putting other elements into a structure from the Materials Project or the Crystallography Open Database and relaxing it with the learned potential PET-OMat"}, "values": {"sites": {"Na": {"Vzz_1e21_V_per_m2": -0.27, "asymmetry": 0.0, "isotope": "23Na", "quadrupole_coupling_size_MHz": 0.672, "highest_NQR_line_MHz": 0.336}, "In": {"Vzz_1e21_V_per_m2": 1.11, "asymmetry": 0.0, "isotope": "115In", "quadrupole_coupling_size_MHz": 20.7, "highest_NQR_line_MHz": 3.46}, "Br": {"Vzz_1e21_V_per_m2": -0.37, "asymmetry": 0.0, "Vzz_axis": "along ⟨111⟩", "isotope": "79Br", "quadrupole_coupling_size_MHz": 2.76, "highest_NQR_line_MHz": 1.38}}}, "ground_state": {"method": "r²SCAN+rVV10", "program": "dft", "energy_above_hull_meV_per_atom": 56, "magnetic_order": "none"}, "notes_on_the_results": {"notes": ["Among the atoms of Br, Vzz lies along 4 different directions.", "By Löwdin's projections, Br's p orbital along the axis of Vzz holds 1.84 electrons, and the two across it 1.85 each on average. These counts move charge from anions to cations, so they compare only between sites with like neighbours, and to about 0.03 electron. In our tests an imbalance of under 0.2 electron followed the gradient poorly.", "The remaining notes are on the crystal's structure and ground state.", "Another structure of this formula, one from Alexandria in space group R-3m, lies 6 meV per atom below the crystal."]}, "run_times": {"this_property": ["r²SCAN+rVV10 single point with electric field gradients (16 atoms, 5×5×5 k-mesh): 25 s on 4 vCPUs (Intel Xeon).", "r²SCAN+rVV10 single point (16 atoms, 5×5×5 k-mesh): 23 s on 4 vCPUs (Intel Xeon).", "Together these used 3.2 vCPU-minutes."]}}